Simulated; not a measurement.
{"formula": "RbK4Np3O12", "space_group": "Im-3m", "property": "relaxed structure and formation energy", "method": {"name": "r²SCAN", "program": "dft", "known_error": "On compounds of Pa to Cm in our tests, with or without rVV10, it missed over 50 measured formation enthalpies by 0.07 to 0.08 eV per atom and 147 volumes by 2.2% on average."}, "notes": ["A learned potential took the relaxation's first steps, and DFT finished it. No distortion of lower symmetry was looked for, except any that an order of spins or orbitals brings, so the crystal may be unstable against one.", "The values with spin–orbit coupling rest on a further run, with no atom moved and the spins started along c. All the others leave it out. With Pa to Cm we haven't tested the coupling's effect on the formation energy against measurement, and it can differ much between functionals and between programs.", "The hull is built from a list of measured and predicted phases of these elements, in the same method. Most of those were relaxed by a learned potential and then loosely by DFT, which in a few left the potential's cell as it was.", "In our tests the cohesive energies of Th to Cm missed by up to 1 eV per atom.", "A label such as O1 counts that element's sites, in the structure's order.", "The formation energy is relative to bcc Rb, bcc K, α-Np and O₂ molecules.", "Our list of phases has no other structure of this formula, so none was compared.", "A partly filled 5f shell has several states in r²SCAN, and a calculation can end in one that is up to 0.1 eV per atom above the lowest, with another gap and another ranking of the magnetic orders.", "The moments on neptunium are the spins alone, without the orbital moment, which opposes the spin and is usually as large or larger. The real moments on neptunium, and their order, may be quite different, or they may vanish.", "Neptunium has no stable isotope, so this crystal is radioactive.", "With spin–orbit coupling a gap in r²SCAN is usually too narrow, so it needn't be nearer the real one than the gap without.", "r²SCAN can choose the wrong magnetic order, or give one to a crystal that really has none."], "caution": "Some of these results are doubtful; see the notes after them.", "structure": {"cell": {"a": 8.771}, "sites": [["Rb", "2a", 0, 0, 0], ["K", "8c", 0.25, 0.25, 0.25], ["Np", "6b", 0, 0.5, 0.5], ["O", "12d", 0.25, 0, 0.5], ["O", "12e", 0.291, 0, 0]], "relaxed_in": "r²SCAN", "before_relaxation": {"source": "a calculated one from the Alexandria database", "space_group": "Im-3m", "cell": {"a": 8.851}, "sites": [["Rb", "2a", 0, 0, 0], ["K", "8c", 0.25, 0.25, 0.25], ["Np", "6b", 0, 0.5, 0.5], ["O", "12d", 0.25, 0, 0.5], ["O", "12e", 0.2901, 0, 0]]}}, "values": {"formation_energy_eV_per_atom": -2.667, "energy_above_hull_meV_per_atom": 36, "cohesive_energy_eV_per_atom": 5.23, "band_gap_eV": 0.55, "gap_is_direct": false, "least_direct_gap_eV": 0.57, "density_g_per_cm3": 5.63, "volume_Å3_per_atom": 16.87, "magnetic_order": "antiferromagnetic", "kind_of_order_is_decided_in_this_method": true, "net_moment_μB_per_formula_unit": 0.0, "formation_energy_with_spin_orbit_eV_per_atom": -2.702, "band_gap_with_spin_orbit_eV": 0.39, "dimensions_of_bonding": 3, "is_polar": false, "nearest_neighbours_Å": {"Np–O": 1.83, "Rb–O": 2.55, "K–O": 3.1}, "neighbours": {"Rb": "6 O at 2.55 Å [RbO₆ octahedron]", "K": "12 O (6 at 3.10 and 6 at 3.12 Å) [KO₁₂ cuboctahedron]", "Np": "6 O (2 at 1.83 and 4 at 2.19 Å, the nearest two 180° apart) [NpO₆ octahedron, uneven bonds]", "O1": "2 Np at 2.19 Å (180° apart) and 4 K at 3.10 Å", "O2": "1 Np at 1.83 Å, 1 Rb at 2.55 Å and 4 K at 3.12 Å"}, "shortest_distances_of_other_pairs_Å": {"Rb–K": 3.8, "K–Np": 3.8}, "lowest_mixture_of_other_formulas": [{"formula": "K2NpO4", "space_group": "I4/mmm", "share_of_atoms": 0.525, "formation_energy_eV_per_atom": -2.722, "structure_is_from": "the Materials Project"}, {"formula": "Rb4KNp3O12", "space_group": "Im-3m", "share_of_atoms": 0.25, "formation_energy_eV_per_atom": -2.704, "structure_is_from": "Alexandria"}, {"formula": "K2Np2O7", "space_group": "Imma", "share_of_atoms": 0.206, "formation_energy_eV_per_atom": -2.895, "structure_is_from": "Alexandria"}, {"formula": "O2", "space_group": "C2/m", "share_of_atoms": 0.019, "formation_energy_eV_per_atom": -0.028, "structure_is_from": "the Materials Project"}], "energy_above_that_mixture_meV_per_atom": 36}, "notes_on_the_results": {"notes": ["Through its 6 O, Np shares corners with 4 Np (Np–O–Np 180°). That count leaves out Rb and K.", "The starting structure's symmetry leaves electrons in a partly filled degenerate level, so strains that split it were tried too, and led to this state.", "Spin–orbit coupling, which the search of orders leaves out, splits an f shell's levels by itself, so the real crystal may gain nothing by distorting.", "A distortion to a lower symmetry shifts atoms by up to 0.07 Å, which is averaged out in the structure that is given. Before that averaging, 1/3 of Np has 6 O (2 at 1.83 and 4 at 2.13 Å) and 2/3 has 6 O (2 at 1.83, 2 at 2.19 and 2 at 2.26 Å).", "The band gap is indirect, from Γ to H. The least direct gap lies at H. r²SCAN puts the filled 5f levels of neptunium too high and the empty ones too low, so the real gap may be much wider than r²SCAN's, as it was by 1.5 to 2 eV in our tests of three dioxides.", "Spin–orbit coupling changes the gap by at most a third, and on average narrows the direct gaps by under a third of the least one, so the bands are taken not to be inverted by it."]}, "run_times": {"relaxation_and_ground_state": ["The learned potential PET-OMat, first guess at the structure, which DFT may not use (20 atoms): 13 s on 4 vCPUs (AMD EPYC).", "r²SCAN single point, 16 runs (20 atoms): from 9 s (4×4×4 k-mesh, light settings) to 69 s (32 k-points, spin-polarised, light settings) on 4 vCPUs (AMD EPYC), summing to 9.3 min.", "r²SCAN single point, 25 runs (spin-polarised): from 9 s (40 atoms, 16 k-points, light settings) to 1.7 min (40 atoms, 32 k-points, light settings) on 16 vCPUs, summing to 18 min.", "r²SCAN relaxation, 3 runs (20 atoms, 5×5×5 k-mesh, spin-polarised): from 36 s (4 steps) to 3.2 min (9 steps) on 16 vCPUs, summing to 6.6 min.", "r²SCAN single point with band energies, 3 runs (20 atoms, spin-polarised): from 29 s (108 k-points, bands at 97 k-points) to 57 s (108 k-points, bands at 20 k-points) on 16 vCPUs, summing to 1.9 min.", "r²SCAN+SOC single point with band energies, 2 runs (20 atoms, 32 k-points): 70 s (bands at 11 k-points) and 4.2 min (with a search for the band edges over many further k-points) on 16 vCPUs (AMD EPYC).", "Together these used 9.3 vCPU-hours."]}}